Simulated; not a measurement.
{"formula": "C12H8FeN10", "space_group": "C2/m", "property": "lattice thermal conductivity", "of": {"temperature_K": 300}, "method": {"name": "the phonons' Boltzmann equation by relaxation times, with three-phonon and isotope scattering, and wave-like tunnelling between branches, on forces from r²SCAN+rVV10", "program": "The DFT code and phono3py 4.13, with our own scripts for the force constants", "known_error": "In our tests near 300 K, some in PBEsol, crystals that were too anharmonic for this method or had imaginary modes came out at 0.3 to 4 times the measured value."}, "notes": ["Hydrogen's zero-point motion is large, and its effect on the force constants is left out. An element's sites are numbered in the order in which the structure lists them.", "Wavevectors q are in the reciprocal axes of the conventional cell.", "The remaining notes are on the crystal's structure and ground state.", "The gap in r²SCAN+rVV10 is typically 20 to 30% too narrow, by our tests."], "caution": "Some of these results are doubtful; see the notes after them.", "structure": {"cell": {"a": 16.373, "b": 7.068, "c": 6.186, "beta": 106.56}, "sites": [["Fe", "2a", 0, 0, 0], ["C", "4i", 0.1249, 0, 0.7529], ["C", "4i", 0.2048, 0, 0.7173], ["C", "4i", 0.2586, 0, 0.1149], ["C", "4i", 0.2746, 0, 0.9059], ["C", "8j", 0.0541, 0.3427, 0.3058], ["N", "4i", 0.114, 0, 0.9596], ["N", "4i", 0.1809, 0, 0.1418], ["N", "4i", 0.4187, 0, 0.5894], ["N", "8j", 0.0336, 0.1967, 0.2207], ["H", "4i", 0.0673, 0, 0.6141], ["H", "4i", 0.2092, 0, 0.5454], ["H", "4i", 0.3101, 0, 0.2708], ["H", "4i", 0.3393, 0, 0.895]], "relaxed_in": "r²SCAN+rVV10", "starting_structure": "a measured one from the Crystallography Open Database"}, "values": {"conductivity_W_per_m_K": null}, "ground_state": {"method": "r²SCAN+rVV10", "program": "dft", "energy_above_hull_meV_per_atom": 322, "magnetic_order": "none"}, "notes_on_the_results": {"notes": ["The conductivity isn't settled, since the fitted force constants give imaginary phonons, among them one of 10i cm⁻¹ at q = (1, 0, 1/2) (in the Brillouin zone of C2/m), moving the atoms mostly along b, with 79% of its kinetic energy on C (35% on C4 and 22% on C3) and 11% on N, so the crystal may be unstable at 0 K in this method, though the error from the fit or the k-points can be as large in a soft mode.", "With the imaginary modes simply left out, phono3py gives 1.6 W/(m K) at 300 K, as a mean over directions, with principal values from 1.1 to 2.3. That is by relaxation times and tunnelling, and without four-phonon scattering. It may be far off, and counts as no value. In our test in DFT, five real crystals with modes of up to 110i cm⁻¹ came out at 0.3 to 1.9 times their measured conductivities.", "In its harmonic spectrum, by frozen waves, a mode at Γ or on the zone's boundary is too soft, beside the calculation's noise, to be sure of its frequency or that it's real.", "The remaining notes are on the crystal's structure and ground state.", "Its volume ends 12% smaller than in the measured structure from which it began. The calculation leaves out thermal and zero-point expansion.", "An atom of Fe has a shortest bond of 1.92 Å, against 2.15 in the starting structure. So it may have ended in a lower spin state than the real crystal's, and then the structure, moments and gap aren't the real one's."]}, "run_times": {"this_property": ["Drawing of randomly displaced supercells: 4 s on 4 vCPUs (AMD EPYC).", "r²SCAN+rVV10 single point, 74 runs: from 7 s (124 atoms, 4 k-points) to 35 s (155 atoms, 2×2×2 k-mesh) on 16 vCPUs (AMD EPYC), summing to 20 min.", "r²SCAN DFPT permittivity and Born charges with their ground state (31 atoms, 48 k-points, further k-points of its own for the field's response): 28 s on 16 vCPUs (AMD EPYC).", "phono3py, harmonic phonons, after a fit of force constants to given forces (31 atoms, 150 q-points): 6.5 min on 16 vCPUs (AMD EPYC).", "phono3py, phonon Boltzmann transport by relaxation times with three-phonon scattering, after a fit of force constants to given forces (31 atoms, 150 q-points): 8.7 min on 16 vCPUs (AMD EPYC).", "Together these used 9.4 vCPU-hours."]}}